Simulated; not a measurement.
{"formula": "Ag6ClF5", "space_group": "C2/m", "property": "effective masses", "method": {"name": "r²SCAN without spin–orbit coupling or phonons, as the bare bands' conductivity masses, averaged over each edge's carriers at 300 K", "program": "The DFT code and BoltzTraP2 26.3.1"}, "notes": ["A carrier's mass is the harmonic mean over directions.", "The distance to the next band is the least at one k-point, among the states within 0.1 eV of the edge.", "Coordinates of k are in the reciprocal axes of the conventional cell.", "The remaining notes are on the crystal's structure and ground state.", "r²SCAN puts Cu's and Ag's filled d levels too high, so such a compound's gap is typically 1 to 2 eV too narrow, and can close."], "caution": "Some of these results are doubtful; see the notes after them.", "structure": {"cell": {"a": 5.568, "b": 11.22, "c": 6.437, "beta": 113.02}, "sites": [["Ag", "4i", 0.288, 0, 0.7547], ["Ag", "8j", 0.2238, 0.3219, 0.7323], ["Cl", "2a", 0, 0, 0], ["F", "2d", 0, 0.5, 0.5], ["F", "4g", 0, 0.3243, 0], ["F", "4h", 0, 0.1561, 0.5]], "relaxed_in": "r²SCAN", "starting_structure": "a calculated one from the Alexandria database"}, "values": {"electron_mass_mₑ": 0.39, "electron_masses_by_direction_mₑ": {"at 8° from the normal to the ab plane": 0.36, "along b": 0.39, "at 8° from a": 0.41}, "electron_density_of_states_mass_mₑ": 0.38, "effective_density_of_conduction_states_at_300_K_per_cm3": 5.9e+18, "conduction_bottom_at": "Γ", "distance_to_the_next_conduction_band_eV": 4.34, "hole_mass_mₑ": 1.5, "hole_masses_by_direction_mₑ": {"at 5° from [10−1]": 0.77, "along b": 2.9, "at 14° from [101]": 3.3}, "hole_density_of_states_mass_mₑ": 5.0, "effective_density_of_valence_states_at_300_K_per_cm3": 2.8e+20, "valence_top_at": "near k = (0.16, 0.51, 0.15)", "distance_to_the_next_valence_band_eV": 0.03}, "ground_state": {"method": "r²SCAN", "program": "dft", "energy_above_hull_meV_per_atom": 6, "magnetic_order": "none"}, "notes_on_the_results": {"notes": ["The gap of these bands, 0.19 eV, is well under HSE06's with spin–orbit coupling, 1.31, so their edges may be other states than the real ones, or have other shapes."], "on_the_method": {"known_error": "These bands' gap is far from HSE06's, which our tests don't cover, and a light band's mass can then be off by a factor of two or more."}}, "run_times": {"this_property": ["r²SCAN single point with band energies, 5 runs (12 atoms, 120 k-points): from 11 s (bands at 107 k-points) to 28 s (bands at 300 k-points) on 16 vCPUs (Intel Xeon), summing to 1.7 min.", "r²SCAN single point with band energies (12 atoms, 120 k-points, bands at 1 k-point): 11 s on 4 vCPUs (Intel Xeon).", "BoltzTraP2, band interpolation and Boltzmann transport (12 atoms, 4 bands, 630 irreducible k-points): 14 s on 4 vCPUs (AMD EPYC).", "Together these used 29 vCPU-minutes."]}}